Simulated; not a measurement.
{"formula": "YZrMn4Ge4", "space_group": "P4/mmm", "property": "plasma frequency and Fermi velocity", "method": {"name": "r²SCAN", "program": "The DFT code and BoltzTraP2 26.3.1", "known_error": "In our tests on 28 metals, its plasma frequencies missed the measured ones by 13% in the median and were mostly too high, most of all in the magnets Fe and FeSn, at 1.7 and 2.6 times the measured."}, "notes": ["BoltzTraP2 interpolated the bands from 1421 irreducible k-points. The sums over the Fermi surface are at 300 K, without spin–orbit coupling. The plasma frequency is Drude's, unscreened. All electrons are taken to have one mean free path λ, which isn't calculated. Correlations that make electrons heavier are left out.", "These are the figures of the magnetic order that is given, and can change much with that order.", "The remaining notes are on the crystal's structure and ground state.", "r²SCAN can give a metal moments that are too large, or that the real one lacks, and can choose the wrong order.", "r²SCAN's large moments on Mn made several metals' volumes over 5% too large in our tests."], "structure": {"cell": {"a": 3.956, "c": 11.007}, "sites": [["Y", "1a", 0, 0, 0], ["Zr", "1d", 0.5, 0.5, 0.5], ["Mn", "4i", 0, 0.5, 0.2549], ["Ge", "2g", 0, 0, 0.3903], ["Ge", "2h", 0.5, 0.5, 0.1161]], "relaxed_in": "r²SCAN", "starting_structure": "a calculated one, made by putting other elements into a structure from the Materials Project or the Crystallography Open Database and relaxing it with the learned potential PET-OMat"}, "values": {"plasma_frequency_eV": 2.03, "rms_fermi_velocity_1e5_m_per_s": 2.32, "resistivity_times_mean_free_path_1e-16_ohm_m2": 30.1, "lowest_plasma_frequency_eV": 1.8, "highest_plasma_frequency_eV": 2.14, "resistivity_times_mean_free_path_along_best_axis_1e-16_ohm_m2": 26.5, "resistivity_times_mean_free_path_along_worst_axis_1e-16_ohm_m2": 41.2}, "ground_state": {"method": "r²SCAN", "program": "dft", "energy_above_hull_meV_per_atom": 58, "magnetic_order": "antiferromagnetic"}, "notes_on_the_results": {"notes": ["The plasma frequency is 2.14 eV in the ab plane and 1.80 along c, with a root mean square of 2.03. On their own k-mesh, these sums have 0.51 states per eV and atom at the Fermi level.", "The resistivity times λ is 26.5 × 10⁻¹⁶ Ω m² in the ab plane and 41.2 along c, with a harmonic mean of 30.1."]}, "run_times": {"this_property": ["r²SCAN single point with band energies, 8 runs (10 atoms, 648 k-points, spin-polarised): from 22 s (bands at 219 k-points) to 41 s (bands at 710 k-points) on 16 vCPUs (AMD EPYC), summing to 4.5 min.", "BoltzTraP2, band interpolation and Boltzmann transport, 4 runs (10 atoms, 12 bands): from 4 s (98 irreducible k-points) to 11 s (1,421 irreducible k-points) on 4 vCPUs, summing to 24 s.", "Together these used 73 vCPU-minutes."]}}